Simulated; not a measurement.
{"formula": "Pd5Zn2In", "space_group": "I4/mmm", "property": "orbital make-up of the electronic states", "method": {"name": "r²SCAN, with Löwdin's projections of the states", "program": "our DFT code", "known_error": "In our tests on 61 crystals, our DFT code and VASP agreed within 0.05 eV on a centre and 1 point on a share nine times in ten, but another choice of orbitals often changes a share by 10 to 60% of itself, and typically moves a centre by 0.1 eV, or by 0.3 for an early metal's d and 0.7 for a metal's p."}, "notes": ["Our DFT code projects the states on free atoms' orbitals, made orthogonal by Löwdin's method, and our own script averages over energy, so counts and shares are approximate.", "A shell's centre is the mean energy of the middle 80% of its filled states, over all its element's atoms, and its marks are the means around their 10% and 90% points. Its count includes its share of the bonds, so a formally empty shell has one too.", "In our tests against measurement (in arXiv:1505.05245 and arXiv:2007.11150), r²SCAN put the d states of Zn and Cd 1.6 to 3.2 eV too high.", "Energies are from the Fermi level, and states are counted down to −12 eV, or −17 for Zn 3d, In 5s and In 5p. A shell may have gaps between its marks, so its centre is a mean and needn't be a level. Weight in a distant band can pull a mark far out, and the centre too.", "Densities of states are of both spins, and are converged to about 5%, except beside narrow peaks and in dips. Those at the Fermi level are averaged over about 0.1 eV, so beside a steep edge they take in its tail.", "The rest of the states lies in shells that aren't named, such as most elements' outer s, or in no orbital, as between the atoms. Most metals' empty p shells aren't projected on, so their neighbours' counts and shares take in part of that weight.", "These states are calculated without spin–orbit coupling, which would split In 5p."], "structure": {"cell": {"a": 4.094, "c": 14.259}, "sites": [["Pd", "2a", 0, 0, 0], ["Pd", "8g", 0, 0.5, 0.1374], ["Zn", "4e", 0, 0, 0.2486], ["In", "2b", 0, 0, 0.5]], "relaxed_in": "r²SCAN", "starting_structure": "a guess, made by putting other elements into another crystal's structure, and relaxing or resizing it with learned potentials"}, "values": {"filled_shells": {"Pd 4d": {"electrons_per_atom": 9.5, "centre_eV": -2.93, "lower_mark_eV": -4.8, "upper_mark_eV": -1.3}, "Zn 3d": {"electrons_per_atom": 10.0, "centre_eV": -7.39, "lower_mark_eV": -7.7, "upper_mark_eV": -6.5}, "In 5s": {"electrons_per_atom": 1.2, "centre_eV": -6.08, "lower_mark_eV": -8.0, "upper_mark_eV": -1.1}, "In 5p": {"electrons_per_atom": 2.0, "centre_eV": -3.69, "lower_mark_eV": -6.0, "upper_mark_eV": -0.9}}, "states_at_the_fermi_level_per_eV_per_atom": 0.28, "mean_states_per_eV_per_atom_in_ranges_from_the_fermi_level": {"−1.5 to 0 eV": 0.64, "−0.3 to 0 eV": 0.27, "0 to 0.3 eV": 0.29, "0 to 1.5 eV": 0.31}, "shares_at_the_fermi_level_percent": {"Pd 4d": 46, "In 5p": 18, "In 5s": 3, "Zn 3d": 1, "the rest": 33}, "states_at_the_fermi_level_per_eV_per_atom_of_its_element": {"Pd 4d": 0.2, "Zn 3d": 0.009, "In 5s": 0.056, "In 5p": 0.39}}, "ground_state": {"method": "r²SCAN", "program": "our DFT code", "energy_above_hull_meV_per_atom": 0, "magnetic_order": "none"}, "notes_on_the_results": {"notes": ["Within 1.5 eV of the Fermi level the density of states, per eV and atom and averaged over about 0.1 eV, is highest (1.60) at the lower end of that range. Within 1.5 eV of the Fermi level it is lowest (0.17) at −0.50 eV."]}, "run_times": {"this_property": ["Our DFT code, r²SCAN single point with density of states (8 atoms, 9×9×9 k-mesh, 17×17×17 k-mesh for the density of states): 20 s on 16 vCPUs (AMD EPYC)."]}}